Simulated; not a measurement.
{"formula": "Tl2Au4S3", "space_group": "Pmmn", "property": "elastic stiffness", "method": {"name": "r²SCAN, from the stresses under strains of about 1% with the atoms relaxed, at 0 K", "program": "dft", "known_error": "In our tests of r²SCAN on semiconductors and insulators without moments, the bulk modulus was typically 6% from the measured one (167 crystals), and the shear modulus 4%, mostly too high (57)."}, "notes": ["The constants are the independent ones, in Voigt's notation, with x along a and y in the plane of a and b.", "The first three moduli are a polycrystal's, as Hill's means of Reuss's and Voigt's bounds, and they give the sound speeds and the Debye temperature. The hydrostatic bulk modulus is a single crystal's, in the limit of zero pressure. The minimum conductivity is Cahill's estimate of what vibrations alone would carry in the same solid fully disordered, at high temperature, and isn't the crystal's.", "An elastically stable crystal can still have unstable vibrations.", "The values leave out spin–orbit coupling.", "The remaining notes are on the crystal's structure and ground state.", "The gap in r²SCAN is typically 20 to 30% too narrow, by our tests.", "With spin–orbit coupling a gap in r²SCAN is usually too narrow, so it needn't be nearer the real one than the gap without."], "caution": "The crystal's structure or ground state is in some doubt; see the notes after the results.", "values": {"bulk_modulus_GPa": 27.5, "shear_modulus_GPa": 9.7, "young_modulus_GPa": 26.0, "poisson_ratio": 0.34, "elastically_stable": true, "elastic_constants_GPa": {"C11": 58.7, "C12": 17.0, "C13": 25.4, "C22": 33.5, "C23": 19.9, "C33": 38.7, "C44": 13.4, "C55": 7.3, "C66": 7.4}, "density_g_per_cm3": 9.69, "hydrostatic_bulk_modulus_GPa": 26.5, "bulk_modulus_bounds_GPa": [26.5, 28.4], "shear_modulus_bounds_GPa": [9.2, 10.2], "universal_anisotropy_index": 0.64, "bulk_over_shear_modulus": 2.84, "young_moduli_along_x_y_z_GPa": [41.4, 22.9, 22.2], "linear_compressibilities_along_x_y_z_per_TPa": [6.32, 19.8, 11.5], "longitudinal_sound_speed_km_per_s": 2.04, "transverse_sound_speed_km_per_s": 1.0, "mean_sound_speed_km_per_s": 1.12, "debye_temperature_K": 115, "minimum_lattice_thermal_conductivity_W_per_m_K": 0.27}, "structure": {"origin_choice": 2, "cell": {"a": 7.574, "b": 12.181, "c": 4.804}, "sites": [["Tl", "4f", 0.5257, 0.25, 0.2615], ["Au", "4c", 0, 0, 0], ["Au", "4e", 0.25, 0.0918, 0.5551], ["S", "2a", 0.25, 0.25, 0.8245], ["S", "4e", 0.25, 0.5568, 0.2487]], "relaxed_in": "r²SCAN", "starting_structure": "a measured one from the Crystallography Open Database"}, "ground_state": {"method": "r²SCAN", "program": "dft", "energy_above_hull_meV_per_atom": 0, "magnetic_order": "none"}, "notes_on_the_results": {"notes": ["The remaining notes are on the crystal's structure and ground state.", "Its volume ends 6% larger than in the measured structure from which it began, which is beyond the usual error."]}, "run_times": {"this_property": ["r²SCAN relaxation in a fixed cell for the elastic constants, 7 runs (18 atoms, 40 k-points): from 6 s (1 step) to 26 s (6 steps) on 16 vCPUs (AMD EPYC), summing to 2.1 min."]}}